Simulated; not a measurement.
{"formula": "AgTaO(SeO3)2", "space_group": "Cmcm", "property": "Seebeck coefficient against doping and temperature", "of": {"carriers": "holes"}, "method": {"name": "Boltzmann equation at a constant relaxation time, on HSE06's bands with spin–orbit coupling, as our own script fitted them to its levels and r²SCAN's", "program": "The DFT code and BoltzTraP2 26.3.1", "known_error": "In our only tests with gaps over 1 eV in r²SCAN, on three oxides and TiCoSb, whose gaps reach 2.2 eV, it fell short of all 14 measured coefficients, typically by a third."}, "notes": ["BoltzTraP2 interpolated the bands from 209 k-points that symmetry leaves distinct, and misses further points near the edges by about 1 meV.", "Each mass is that of one parabolic band with as many holes and the same conductivity or Seebeck coefficient.", "The values without an axis are for grains of all orientations side by side.", "While one sign of carrier conducts, the coefficient depends on how the relaxation time changes with energy, and not on its length. The second set of values has scattering in proportion to the density of states, which in doped crystals missed measurements by more, nearly always falling short, and sometimes had the wrong sign.", "Doping only moves the Fermi level in the static crystal's bands, which is crude at 10²¹ per cm³. Phonon drag and polarons are left out, and whether the crystal can be so doped or so heated isn't calculated.", "The remaining notes are on the crystal's structure and ground state.", "r²SCAN+rVV10 puts Cu's and Ag's filled d levels too high, so such a compound's gap is typically 0.8 to 1.5 eV too narrow, and can close.", "With spin–orbit coupling a gap in r²SCAN+rVV10 is usually too narrow, so it needn't be nearer the real one than the gap without."], "caution": "Some of these results are doubtful; see the notes after them.", "values": {"net_doping_per_cm3": [1e+18, 1e+19, 1e+20, 1e+21], "seebeck_coefficient_microvolt_per_K": {"300 K": [769, 571, 373, 176], "600 K": [803, 605, 406, 204], "900 K": [812, 613, 414, 211]}, "seebeck_coefficient_with_scattering_by_density_of_states_microvolt_per_K": {"300 K": [734, 535, 337, 142], "600 K": [787, 588, 390, 190], "900 K": [804, 606, 407, 205]}, "seebeck_coefficient_by_axis_microvolt_per_K": {"a": {"300 K": [830, 632, 432, 224], "600 K": [835, 637, 438, 234], "900 K": [833, 635, 436, 232]}, "b": {"300 K": [762, 563, 365, 170], "600 K": [802, 603, 404, 203], "900 K": [811, 612, 414, 210]}, "c": {"300 K": [765, 566, 368, 169], "600 K": [794, 596, 397, 194], "900 K": [804, 605, 406, 202]}}, "conductivity_over_relaxation_time_1e18_per_ohm_m_s": {"300 K": [0.0032, 0.032, 0.32, 2.9], "600 K": [0.002, 0.02, 0.2, 1.8], "900 K": [0.0014, 0.014, 0.14, 1.3]}, "conductivity_over_relaxation_time_by_axis_1e18_per_ohm_m_s": {"a": {"300 K": [0.00089, 0.0089, 0.09, 0.97], "600 K": [0.00079, 0.0079, 0.079, 0.77], "900 K": [0.00063, 0.0063, 0.062, 0.6]}, "b": {"300 K": [0.0048, 0.048, 0.47, 4.2], "600 K": [0.0029, 0.029, 0.28, 2.6], "900 K": [0.002, 0.02, 0.2, 1.8]}, "c": {"300 K": [0.0039, 0.039, 0.39, 3.5], "600 K": [0.0023, 0.023, 0.23, 2.1], "900 K": [0.0015, 0.015, 0.15, 1.4]}}, "fermi_level_below_the_valence_band_top_eV": {"300 K": [-0.18, -0.12, -0.06, 0.01], "600 K": [-0.41, -0.29, -0.17, -0.05], "900 K": [-0.65, -0.47, -0.29, -0.11]}, "conductivity_mass_in_electron_masses": {"300 K": [8.8, 8.8, 8.9, 9.7], "600 K": [14, 14, 14, 16], "900 K": [20, 20, 20, 22]}, "seebeck_mass_in_electron_masses": {"300 K": [8.5, 8.5, 8.4, 7.7], "600 K": [5.5, 5.5, 5.5, 5.0], "900 K": [3.9, 3.9, 3.9, 3.5]}, "highest_power_factor_over_relaxation_time_1e10_W_per_m_K2_s": {"300 K": 9.0, "600 K": 7.5, "900 K": 5.7}, "doping_at_that_power_factor_per_cm3": {"300 K": 9e+20, "600 K": 1e+21, "900 K": 1e+21}, "seebeck_coefficient_at_that_power_factor_microvolt_per_K": {"300 K": 189, "600 K": 204, "900 K": 211}, "gap_of_these_bands_eV": 3.59}, "structure": {"cell": {"a": 10.675, "b": 7.766, "c": 7.28}, "sites": [["Ag", "4a", 0, 0, 0], ["Ta", "4b", 0, 0.5, 0], ["Se", "8g", 0.2128, 0.2368, 0.25], ["O", "4c", 0, 0.5838, 0.25], ["O", "8g", 0.1469, 0.0425, 0.25], ["O", "16h", 0.1317, 0.3291, 0.0656]], "relaxed_in": "r²SCAN+rVV10", "starting_structure": "a measured one from the Crystallography Open Database"}, "ground_state": {"method": "r²SCAN+rVV10", "program": "dft", "energy_above_hull_meV_per_atom": 0, "magnetic_order": "none"}, "notes_on_the_results": {"notes": ["The holes are so heavy that they may hop rather than move in bands, which the calculation assumes.", "The bands are r²SCAN's, corrected by a fit to HSE06's own levels at 38 k-points. Near the edges the fit misses a point that is left out of it by about 4 meV, on average.", "The bands have a gap of 3.59 eV, against a gap of 2.40 eV in r²SCAN with spin–orbit coupling.", "Within 0.3 eV of their top, the valence bands have maxima at the zone-boundary point k = (0.5, 0.5, 0) (one valley). Here k is in the reciprocal axes of the conventional cell. Valleys with a barrier of under 15 meV between them count as one.", "The highest power factor is sought among the dopings of 10¹⁷ to 10²¹ per cm³ that give the coefficient the carriers' own sign, and leave the Fermi level within 0.5 eV of the gap. At 600 and 900 K it is still rising at one of those limits."]}, "run_times": {"this_property": ["r²SCAN single point, 2 runs (22 atoms): 14 s (36 k-points) and 23 s (128 k-points) on 4 vCPUs (AMD EPYC).", "r²SCAN single point with band energies (22 atoms, 36 k-points, bands at 53 k-points): 12 s on 16 vCPUs (AMD EPYC).", "r²SCAN single point with band energies (22 atoms, 36 k-points, bands at 21 k-points): 20 s on 4 vCPUs (AMD EPYC).", "r²SCAN+SOC single point with band energies, 7 runs (22 atoms, 36 k-points): from 13 s (bands at 4 k-points) to 55 s (bands at 72 k-points) on 16 vCPUs (AMD EPYC), summing to 3.9 min.", "Gaussian-process model of a hybrid's correction to the bands, 3 runs: 2 to 3 s each on 4 vCPUs (AMD EPYC), summing to 7 s.", "HSE06+SOC single point with band energies, 5 runs (22 atoms, 3×3×3 k-mesh, bands at 6 k-points, light settings): 1.8 to 1.9 min each on 32 vCPUs (AMD EPYC), summing to 9.2 min.", "BoltzTraP2, band interpolation and Boltzmann transport (22 atoms, 11 bands, 209 irreducible k-points): 8 s on 4 vCPUs (AMD EPYC).", "BoltzTraP2, band interpolation and search for valleys (22 atoms, 11 bands, 209 irreducible k-points): 4 s on 4 vCPUs (AMD EPYC).", "Together these used 6.1 vCPU-hours."]}}